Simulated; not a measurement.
{"formula": "NiPd14Cu", "space_group": "Amm2", "property": "relaxed structure and formation energy", "method": {"name": "r²SCAN", "program": "dft", "known_error": "On magnetic metals in our tests, it missed measured formation enthalpies by 0.08 eV per atom and volumes by 2% on average. Its competing phases and elements may have used any of our builds. Put on one zero, their energies agreed within 0.13 meV per atom in nine of ten, but about one magnetic run in fifty ended in another state."}, "notes": ["A learned potential took the relaxation's first steps, and DFT finished it. No distortion of lower symmetry was looked for, except any that an order of spins or orbitals brings, so the crystal may be unstable against one.", "The hull is built from a list of measured and predicted phases of these elements, in the same method. Most of those were relaxed by a learned potential and then loosely by DFT, which in a few left the potential's cell as it was.", "In our tests the cohesive energies of 22 transition metals missed by 0.4 eV per atom on average, and a compound carries its elements' errors in proportion.", "The states at the Fermi level are averaged over about 0.1 eV.", "A label such as Pd1 counts that element's sites, in the structure's order.", "The formation energy is relative to ferromagnetic fcc Ni, fcc Pd (ferromagnetic in r²SCAN, unlike the real metal; the moments lower that metal by about 10 meV per Pd atom) and fcc Cu.", "Our list of phases has no other structure of this formula, so none was compared.", "r²SCAN can give a metal moments that are too large, or that the real one lacks, and can choose the wrong order."], "values": {"formation_energy_eV_per_atom": 0.005, "energy_above_hull_meV_per_atom": 26, "cohesive_energy_eV_per_atom": 4.12, "band_gap_eV": 0.0, "states_at_fermi_level_per_eV_per_atom": 1.01, "unenhanced_sommerfeld_coefficient_mJ_per_K2_per_mol_of_atoms": 2.38, "density_g_per_cm3": 11.46, "volume_Å3_per_atom": 14.6, "magnetic_order": "ferromagnetic", "kind_of_order_is_decided_in_this_method": true, "net_moment_μB_per_formula_unit": 6.11, "dimensions_of_bonding": 3, "is_polar": true, "nearest_neighbours_Å": {"Ni–Pd": 2.63, "Pd–Cu": 2.66, "Pd–Pd": 2.71}, "neighbours": {"Ni": "10 Pd at 2.63 to 2.78 Å and 2 Cu at 2.75 Å [anticuboctahedron]", "Pd1, Pd2 and Pd6": "12 Pd at 2.73 to 2.83 Å [anticuboctahedron]", "Pd3": "11 Pd at 2.71 to 2.77 Å and 1 Cu at 2.73 Å [cuboctahedron]", "Pd4": "11 Pd at 2.71 to 2.77 Å and 1 Ni at 2.78 Å [cuboctahedron]", "Pd5": "2 Ni at 2.70 and 2.77 Å, 2 Cu at 2.71 and 2.77 Å and 8 Pd (6 at 2.71 and 2 at 2.75 Å) [anticuboctahedron]", "Pd7": "1 Ni at 2.63 Å, 1 Cu at 2.66 Å and 10 Pd at 2.71 to 2.83 Å [cuboctahedron]", "Cu": "10 Pd at 2.66 to 2.77 Å and 2 Ni at 2.75 Å [anticuboctahedron]"}, "lowest_mixture_of_other_formulas": [{"formula": "Pd", "share_of_atoms": 0.625}, {"formula": "NiPd3", "space_group": "P4/mmm", "share_of_atoms": 0.25, "formation_energy_eV_per_atom": -0.023, "structure_is_by_analogy": true}, {"formula": "PdCu", "space_group": "Pm-3m", "share_of_atoms": 0.125, "formation_energy_eV_per_atom": -0.124, "structure_is_from": "the Materials Project"}], "energy_above_that_mixture_meV_per_atom": 26}, "structure": {"cell": {"a": 8.969, "b": 5.5, "c": 9.475}, "sites": [["Ni", "2a", 0, 0, 0], ["Pd", "2b", 0.5, 0, 0.1551], ["Pd", "2b", 0.5, 0, 0.6554], ["Pd", "4c", 0.2473, 0, 0.3239], ["Pd", "4c", 0.2476, 0, 0.8236], ["Pd", "4d", 0, 0.2503, 0.2456], ["Pd", "4e", 0.5, 0.2498, 0.4064], ["Pd", "8f", 0.2393, 0.2494, 0.0707], ["Cu", "2a", 0, 0, 0.4916]], "relaxed_in": "r²SCAN", "before_relaxation": {"source": "a calculated one from the Alexandria database", "space_group": "Amm2", "cell": {"a": 9.087, "b": 5.553, "c": 9.555}, "sites": [["Ni", "2a", 0, 0, 0], ["Pd", "2b", 0.5, 0, 0.1637], ["Pd", "2b", 0.5, 0, 0.6637], ["Pd", "4c", 0.2474, 0, 0.333], ["Pd", "4c", 0.2468, 0, 0.833], ["Pd", "4d", 0, 0.2499, 0.2527], ["Pd", "4e", 0.5, 0.2499, 0.4147], ["Pd", "8f", 0.2406, 0.2494, 0.0803], ["Cu", "2a", 0, 0, 0.5001]]}}, "run_times": {"relaxation_and_ground_state": ["The learned potential PET-OMat, first guess at the structure, which DFT may not use (16 atoms): 12 s on 4 vCPUs (AMD EPYC).", "r²SCAN single point, 2 runs (16 atoms): 52 s (180 k-points, light settings) and 87 s (48 k-points, spin-polarised) on 4 vCPUs (Intel Xeon).", "r²SCAN single point, 12 runs (spin-polarised): from 22 s (16 atoms, 180 k-points, light settings) to 6.9 min (32 atoms, 384 k-points) on 16 vCPUs, summing to 35 min.", "r²SCAN relaxation (16 atoms, 180 k-points, spin-polarised, 5 steps): 40 s on 16 vCPUs (AMD EPYC).", "r²SCAN single point with band energies (16 atoms, 1,008 k-points, bands at 188 k-points, spin-polarised): 3.1 min on 16 vCPUs (Intel Xeon).", "Together these used 10 vCPU-hours."]}}